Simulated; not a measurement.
{"material": "amorphous Si₂₆As₁₄Ge₁₂Te₄₈", "nominal_atomic_percent": {"As": 14.0, "Ge": 12.0, "Si": 26.0, "Te": 48.0}, "how_its_cells_were_made": "A learned potential (a NEP) cooled 6 melts of about 100 atoms (starting temperature 1200 K) at 0.7 K/ps, under 0.3 GPa, and another, PET-MAD, annealed them. VASP, in r²SCAN+rVV10 without spin, then relaxed each glass's atoms and volume at 0 K. The melts were cooled under a load, which was chosen to bring six trial glasses near their measured densities. So fast a quench leaves more disorder than a real glass has, and the composition may really crystallise or unmix.", "cell": "Number 2 of 6. One cell's values scatter about the glass's.", "atoms_in_the_cell": {"As": 14, "Ge": 12, "Si": 26, "Te": 48}, "structure": {"method": "A learned potential's quench, last relaxed in r²SCAN+rVV10 by our DFT code.", "cubic_cell_side_angstrom": 14.613, "positions_angstrom": {"As": [[2.21, 4.55, 0.01], [9.96, 5.43, 12.23], [4.14, 6.15, 6.28], [9.7, 13.5, 5.7], [1.73, 12.09, 11.25], [14.19, 5.07, 11.9], [2.37, 4.09, 3.3], [4.66, 11.71, 8.2], [4.91, 8.01, 9.98], [9.16, 6.34, 1.41], [13.89, 3.39, 5.4], [14.32, 14.44, 2.71], [13.43, 3.14, 13.16], [0.21, 3.17, 0.6]], "Ge": [[5.32, 12.88, 11.64], [13.36, 0.97, 4.8], [1.63, 13.94, 0.37], [14.4, 0.27, 6.98], [8.17, 10.25, 3.68], [11.29, 3.44, 11.46], [5.65, 12.86, 1.9], [13.53, 11.79, 12.21], [0.24, 12.49, 6.49], [1.52, 10.17, 9.78], [9.45, 7.36, 4.55], [8.25, 4.6, 10.62]], "Si": [[6.62, 4.47, 13.88], [6.38, 11.56, 9.9], [8.71, 8.21, 8.79], [10.2, 11.09, 0.67], [11.76, 9.43, 1.15], [8.42, 2.2, 10.26], [7.47, 13.78, 4.79], [0.08, 4.8, 3.65], [7.04, 0.83, 12.87], [8.94, 4.68, 14.27], [14.42, 11.02, 8.33], [2.88, 6.28, 4.24], [6.99, 6.12, 2.28], [13.13, 12.34, 2.85], [6.99, 9.26, 10.11], [3.63, 11.4, 12.48], [9.37, 4.41, 2.83], [1.65, 3.28, 5.46], [8.51, 14.42, 7.57], [14.06, 4.19, 9.69], [10.25, 9.11, 12.25], [2.62, 4.54, 7.22], [1.78, 14.05, 3.84], [0.06, 1.32, 12.25], [1.97, 7.41, 12.57], [3.65, 9.63, 8.79]], "Te": [[1.26, 7.05, 0.33], [6.97, 4.01, 3.63], [6.3, 0.54, 6.61], [9.53, 1.26, 12.35], [6.57, 7.95, 4.02], [13.16, 4.84, 1.68], [9.89, 1.79, 8.27], [12.88, 12.52, 9.64], [9.97, 2.75, 0.97], [5.26, 6.22, 0.5], [5.85, 2.19, 14.61], [2.27, 0.83, 6.0], [14.03, 10.62, 1.23], [2.89, 13.38, 9.27], [0.53, 7.14, 4.47], [0.16, 8.5, 11.24], [0.8, 5.91, 8.39], [8.64, 12.35, 9.04], [7.53, 0.16, 2.53], [7.79, 8.54, 12.44], [5.87, 4.96, 11.55], [11.76, 4.73, 8.99], [13.41, 9.23, 6.89], [9.32, 9.19, 6.57], [13.21, 14.23, 13.36], [7.83, 10.28, 1.02], [3.52, 0.25, 2.22], [10.73, 4.98, 4.89], [2.42, 1.21, 13.11], [8.17, 5.79, 8.3], [3.38, 8.69, 6.47], [10.94, 8.79, 9.87], [3.95, 3.03, 8.56], [2.23, 4.85, 11.92], [6.96, 13.07, 13.71], [6.06, 11.68, 4.64], [10.77, 13.04, 2.16], [3.86, 8.23, 2.9], [11.7, 8.48, 3.46], [10.58, 11.58, 12.78], [10.7, 1.16, 4.73], [4.17, 8.76, 12.44], [12.57, 11.5, 5.36], [11.78, 7.8, 13.82], [3.01, 11.37, 0.25], [2.06, 11.73, 4.75], [0.04, 1.69, 9.76], [6.16, 0.98, 10.48]]}}, "density": {"method": "The volume that VASP's r²SCAN+rVV10 gave after the learned potential's quench.", "known_error": "It was about 4% under the measured density in 32 chalcogenide glasses and films.", "g_per_cm3": 4.67}, "thermal_conductivity": {"method": "Calculated by the harmonic theory of Allen and Feldman, in r²SCAN+rVV10 without spin, by our plane-wave PAW DFT code. That relaxed the cell's atoms again at its volume, to 0.003 eV/Å, and found its force constants by perturbation theory, at 300 eV and Γ. They were interpolated to 4×4×4 wavevectors. The long-ranged forces of the Born charges are left out in this cell, where the filled and empty levels at that k-point, which may be a defect's, lie within 0.5 eV, and the levels there are smeared by 0.05 eV. A mode's diffusivity sums its couplings to the others by the heat flux, and we gave that sum's delta function a Gaussian's standard deviation of 0.39 meV, which is four spacings of the lower half of the modes. The modes have Bose–Einstein statistics, and the structure is frozen at every temperature. Anharmonicity, the long free paths of sound waves, any electrons' heat and a film's interfaces are left out.", "known_error": "It usually reads low, and it failed its check on changes. For about 35 chalcogenide glasses and films at room temperature, it gave a median of about 0.75 of the measured value, and 0.6 to 1.15 for eight in ten. Most bulk selenides read about 0.7, as did Ge₂Sb₂Te₅, the best-measured film, while one laboratory's films and two Te-rich glasses mostly read high. It followed the changes among bulk Ge–Ga–Se glasses, but among like tellurides it did worse than assuming none. Other temperatures are unchecked, and many such glasses soften or crystallise below 600 K.", "at_300_k_w_per_m_k": 0.142, "along_x_y_and_z_at_300_k_w_per_m_k": [0.128, 0.134, 0.164], "by_temperature_w_per_m_k": {"100 K": 0.13, "150 K": 0.137, "200 K": 0.14, "250 K": 0.141, "300 K": 0.142, "400 K": 0.143, "500 K": 0.144, "600 K": 0.144}}, "run_times": ["r²SCAN+rVV10 relaxation, perturbation theory and Allen–Feldman sums in our DFT code (100 atoms): 781 s on 16 vCPUs (AMD EPYC)."]}